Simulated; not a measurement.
{"formula": "TiFe2Co5", "space_group": "I4/mmm", "property": "plasma frequency and Fermi velocity", "method": {"name": "r²SCAN", "program": "The DFT code and BoltzTraP2 26.3.1", "known_error": "In our tests on 28 metals, its plasma frequencies missed the measured ones by 13% in the median and were mostly too high, most of all in the magnets Fe and FeSn, at 1.7 and 2.6 times the measured."}, "notes": ["BoltzTraP2 interpolated the bands from 210 irreducible k-points. The sums over the Fermi surface are at 300 K, without spin–orbit coupling. The plasma frequency is Drude's, unscreened. All electrons are taken to have one mean free path λ, which isn't calculated. Correlations that make electrons heavier are left out.", "These are the figures of the magnetic order that is given, and can change much with that order.", "The remaining notes are on the crystal's structure and ground state.", "r²SCAN puts the magnetic metals Cr, Fe and Co too low in energy beside many of their compounds, so one that has been made can seem unstable, most of all where that element is among its competing phases.", "r²SCAN can give a metal moments that are too large, or that the real one lacks, and can choose the wrong order."], "structure": {"cell": {"a": 3.993, "c": 11.776}, "sites": [["Ti", "2a", 0, 0, 0], ["Fe", "4e", 0, 0, 0.2525], ["Co", "2b", 0, 0, 0.5], ["Co", "8g", 0, 0.5, 0.1304]], "relaxed_in": "r²SCAN", "starting_structure": "a calculated one from the Alexandria database"}, "values": {"plasma_frequency_eV": 4.13, "rms_fermi_velocity_1e5_m_per_s": 3.06, "resistivity_times_mean_free_path_1e-16_ohm_m2": 10.5, "lowest_plasma_frequency_eV": 3.35, "highest_plasma_frequency_eV": 4.47, "resistivity_times_mean_free_path_along_best_axis_1e-16_ohm_m2": 9.22, "resistivity_times_mean_free_path_along_worst_axis_1e-16_ohm_m2": 14.5, "spin_polarisation_of_current_percent": 59}, "ground_state": {"method": "r²SCAN", "program": "dft", "energy_above_hull_meV_per_atom": 46, "magnetic_order": "ferrimagnetic"}, "notes_on_the_results": {"notes": ["The plasma frequency is 4.47 eV in the ab plane and 3.35 along c, with a root mean square of 4.13.", "The resistivity times λ is 9.22 × 10⁻¹⁶ Ω m² in the ab plane and 14.5 along c, with a harmonic mean of 10.5.", "The mean plasma frequency is 3.68 eV for the majority spin and 1.88 eV for the minority spin, which add in squares. In these sums the two spins have 0.33 and 0.49 states per eV and atom, with root-mean-square velocities of 4.31 and 1.79 × 10⁵ m/s. With one relaxation time, the current's spin polarisation is 59%, in favour of the majority spin."]}, "run_times": {"this_property": ["r²SCAN single point with band energies, 3 runs (8 atoms, 972 k-points, spin-polarised): from 20 s (bands at 87 k-points) to 38 s (bands at 320 k-points) on 16 vCPUs (Intel Xeon), summing to 81 s.", "BoltzTraP2, band interpolation and Boltzmann transport, 2 runs (8 atoms, 13 bands): 9 s (87 irreducible k-points) and 10 s (210 irreducible k-points) on 4 vCPUs (Intel Xeon).", "Together these used 23 vCPU-minutes."]}}